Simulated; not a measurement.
{"formula": "V2O5", "space_group": "Pmmn", "property": "point defect", "of": {"defect": "C on O's site", "site": ["O", "4e", 0.25, 0.5687, 0.9962]}, "method": {"name": "HSE06 supercell at one k-point, with the atoms relaxed from where r²SCAN+rVV10 left them after a search in PBEsol, and corrected for its size", "program": "VASP 6.6.1, with our DFT code for the band gap and the permittivities, and pydefect 0.10.1 for the correction", "known_error": "Only two deep acceptors' levels were checked, which were 0.06 and 0.13 eV deeper than measured; those tests had no relaxation in the hybrid."}, "notes": ["In such a compound of V, HSE06's gap may be too wide as well as too narrow, and the levels' depths err with it.", "The remaining notes are on the crystal's structure and ground state.", "A real form can lie above another if it is made at high pressure or temperature. DFT can also misrank two forms, as r²SCAN puts rutile above anatase, and hcp Co above bcc.", "In our tests on thirteen oxides of pentavalent V, the gap in r²SCAN was from 13% narrower than the measured one to 30% wider, and more often wider."], "caution": "Some of these results are doubtful; see the notes after them.", "values": {"host_band_gap_eV": 3.37, "stable_charges": null, "transition_levels": [{"charges": "+4/+1", "above_valence_band_eV": null, "below_conduction_band_eV": null}, {"charges": "+1/0", "above_valence_band_eV": null, "below_conduction_band_eV": null}]}, "structure": {"origin_choice": 2, "cell": {"a": 3.535, "b": 11.564, "c": 4.222}, "sites": [["V", "4e", 0.25, 0.1018, 0.1118], ["O", "2a", 0.25, 0.25, 1.0064], ["O", "4e", 0.25, 0.1032, 0.4852], ["O", "4e", 0.25, 0.5687, 0.9962]], "relaxed_in": "r²SCAN+rVV10", "starting_structure": "a calculated one from the Materials Project"}, "ground_state": {"method": "r²SCAN+rVV10", "program": "our DFT code", "energy_above_hull_meV_per_atom": 13, "magnetic_order": "none"}, "notes_on_the_results": {"notes": ["Charges from +4 to −2 were calculated, in a supercell of 112 atoms whose images lie 11.0 Å apart. There, at one mean-value k-point, away from Γ, VASP relaxed 135 defect structures with PBEsol, and then, with r²SCAN+rVV10, the best at each charge that the defect held. A relaxation stops, often at its first step in the second functional, once it is predicted to gain under 4 meV more in the first or 8 meV in the second, and that gain is counted. One that runs out of steps may have up to 50 meV left. The size correction (after Kumagai and Oba) uses a static permittivity of 5 to 27 by axis. Each of three sites of O had its own search through the charges. The numbers here are for the site O3, on which the defect costs least in PBEsol at a charge of −2.", "VASP then relaxed the perfect cell and seven of the defect's structures in HSE06, on the same lattice but without dispersion forces. The perfect cell's atoms moved by up to 0.03 Å, which gained 0.61 eV, and the defect's structures were given the same moves beforehand. The valence-band top is the perfect cell's highest level, moved by r²SCAN's step from its k-point to the true top. The gap of 3.37 eV is HSE06's by our DFT code on r²SCAN's structure, plus the 0.11 eV by which relaxing widened it at the cell's k-point.", "With r²SCAN+rVV10, VASP also ran the states that are stable or nearly so in a larger supercell, of 224 atoms whose images lie 14.3 Å apart, but not every run there finished and came to rest. So they all keep the first cell's energies.", "As the Fermi level rises through the gap, the defect's charge seems to go from +4 to +1, then 0. (+4/+1) isn't settled: at a charge of +3, its electron might trap itself in so polar a crystal, and no distortion that would trap it was calculated. Whatever that state's energy, the charges +4 and +2 cross 2.55 eV above the valence-band top and 0.82 eV below the conduction-band bottom. The charge of +1 may not be stable at all, since the state at a charge of +3 may lie lower. (+1/0) isn't settled: at a charge of 0, a further electron may well be held like the one before it, but this method can't show by how much. It isn't known whether the defect can turn negative.", "Counting from the valence-band top, the study from r²SCAN+rVV10's energies, in HSE06's gap of 3.26 eV on r²SCAN's structure, has (+4/+2) unsettled at 2.48 eV; (+2/+1) at 2.69 eV; (+1/0) not settled. That study's energy at a charge of +1 isn't plain r²SCAN's, whose self-interaction tends to spread a carrier. The trapped electron's energy is taken from its orbital, as calculated in the same structure without that carrier.", "At a charge of +1, with one unpaired electron and 54% of the atoms' spin on one V, it has 1 O at 1.18 Å, where O had 3 V at 1.86 to 2.03 Å (of which 3 V are now 2.12 to 3.10 Å away), and lies 1.2 Å off the site, and one V atom has moved 0.9 Å off its site. At a charge of +4, it has 2 O at 1.23 to 1.32 Å and 1 V at 2.01 Å, where O had 3 V at 1.86 to 2.03 Å (of which 2 V are now 2.40 to 2.70 Å away), and lies 0.7 Å off the site, and 2 O atoms have moved 2.4 to 2.5 Å towards the defect's site.", "The defect's own relaxation in HSE06 gained 0.19 eV at +4, 0.09 eV at +2, 0.15 eV at +1, 0.11 eV at 0, 0.02 eV at −1 and 0.03 eV at −2. With self-interaction taken out, the study in r²SCAN traps an electron 0.57 eV from the conduction-band bottom, at a charge of +1. Methods can differ by half an eV or more on such a carrier, even on one structure.", "The following capture's numbers are only for information, and aren't settled, since one of its two states isn't counted as stable. At a charge of +1 the defect can capture a hole from the valence-band top, which frees 2.38 eV. The atoms then move, by 2.3 amu^½ Å in mass-weighted distance, and give 0.82 eV to phonons, so the emission peaks at 1.56 eV. Of that relaxation, 0.19 eV is the correction for the cell's size, mostly for the ions' polarisation beyond it. The motion and its forces are only those within the cell. By the forces that set off that motion, the phonons' mean energy is 89 meV, and so the Huang–Rhys factor is 9.2. That makes the band 0.64 eV wide at half its height in the cold, and 0.66 eV at 300 K. The two states' parabolas cross 0.74 eV up, which is the classical barrier to capture without light. Any error in HSE06's gap passes into these energies. This capture is at the level (+2/+1), 2.38 eV above the valence-band top and 0.99 eV below the conduction-band bottom. That isn't among the levels above, since the state at a charge of +2 misses being stable by 0.11 eV where it comes nearest. In that state, it has 1 O at 1.18 Å and 1 V at 2.05 Å, where O had 3 V at 1.86 to 2.03 Å (of which 2 V are now 2.17 to 2.97 Å away), and lies 1.0 Å off the site, and one V atom has moved 0.9 Å off its site.", "Not every starting structure settled in the search for a distortion that traps an electron at a charge of +2, so a lower state at a charge of +1 may have been missed.", "The levels on the other sites are only for information, and are from r²SCAN+rVV10's energies, counted from HSE06's valence-band top. On O2 it costs 1.25 eV less in mid-gap, and has (+4/+3) at 2.41 eV; (+3/+2) not settled; (+2/+1) not settled; (+1/0) not settled. On O1 it costs 0.05 eV less in mid-gap, and has (+4/+3) at 1.67 eV; (+3/+2) not settled; (+2/+1) not settled; (+1/0) not settled, though that isn't settled. On O1 the levels aren't settled, since the perfect crystal itself may gain by the distortion that the defect sets off. So a lower state on another site may have been missed.", "These further numbers aren't settled. By HSE06's own states, at +4, +2, +1, 0, −1 and −2, (+4/+1) lies 0.88 eV below the conduction-band bottom, and (+1/0) lies 0.82 eV inside the conduction band.", "No charge more positive than +4 was calculated, though it may reach one, so a level may be missing. Only the nearest neighbours are listed, so longer bonds may be left out. An element's sites are numbered in the order in which the structure lists them.", "The remaining notes are on the crystal's structure and ground state.", "The crystal's relaxation moved far from the starting structure.", "The crystal lies 13 meV per atom above another structure of this formula, one from our own calculations in space group P4/n."]}, "run_times": {"this_property": ["Our DFT code, r²SCAN single point, 2 runs (14 atoms): 8 s (48 k-points) and 14 s (224 k-points) on 4 vCPUs (AMD EPYC).", "Our DFT code, r²SCAN single point with band energies (14 atoms, 48 k-points, bands at 97 k-points): 6 s on 16 vCPUs (AMD EPYC).", "Our DFT code, r²SCAN single point with band energies, 3 runs (14 atoms): from 8 s (48 k-points, bands at 8 k-points) to 13 s (120 k-points, bands at 4 k-points) on 4 vCPUs (AMD EPYC), summing to 31 s.", "Our DFT code, HSE06 single point with band energies (14 atoms, 64 k-points, bands at 3 k-points): 50 s on 16 vCPUs (AMD EPYC).", "Our DFT code, r²SCAN DFPT Γ-point phonons, permittivity and Born charges with their ground state (14 atoms, 100 k-points, further k-points of its own for the field's response): 26 s on 16 vCPUs (AMD EPYC).", "pydefect, finite-size charge corrections, 148 runs: 2 to 7 s each on 4 vCPUs, summing to 7.8 min.", "Its runs, timed or not, include those on the perfect crystal, and the semilocal search for the defect's structures."]}}